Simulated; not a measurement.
{"formula": "Ba2CuTeO6", "space_group": "P-1", "property": "a first look at the phonon spectrum and its stability", "method": {"name": "harmonic phonons in a learned potential, starting from the crystal as relaxed in r²SCAN", "program": "the learned potential PET-OMat", "settings": {"potential": "PET-OMat"}, "run_in": "PET-OMat", "by_quantity": ["standard entropy: PET-OMat, harmonic, on a structure that the potential relaxed and DFT didn't, at 298 K", "heat capacity: PET-OMat, harmonic, at constant volume, on a structure that the potential relaxed and DFT didn't, at 298 K", "highest phonon at Γ without LO–TO splitting: PET-OMat, harmonic, on a structure that the potential relaxed and DFT didn't"], "in_general": "The potential, and not DFT, relaxes the crystal. Force constants come from moving each atom in a supercell. A potential has no electric fields or spins, so the LO–TO splitting is missing. In PET-MAD, 14 of 217 non-magnetic crystals known at room temperature have imaginary modes, and nine in ten of the stable ones' entropies lie within 8% of measured ones (CRC Handbook; Robie and Hemingway, 1995). The potential gives the forces, and no DFT is run. Our own scripts relax the crystal, and find the force constants and frequencies at the calculated wavevectors. phonopy interpolates, and the scripts sum over its modes."}, "notes": ["Dispersion: every mode's frequency in cm⁻¹ along three lines from Γ, in the reciprocal axes of the conventional cell, up to the wave that doubles the primitive cell. A point with * is interpolated."], "values": {"has_no_imaginary_phonon_by_a_learned_potential": true, "lowest_optical_phonon_at_Γ_(negative_if_imaginary)_by_a_learned_potential_in_cm⁻¹": 52, "highest_phonon_at_Γ_without_the_LO_shift_by_a_learned_potential_in_cm⁻¹": 635, "lowest_phonon_among_the_waves_that_double_the_cell_(negative_if_imaginary)_by_a_learned_potential_in_cm⁻¹": 30, "most_imaginary_phonon_(negative_or_0_if_there_is_none)_by_a_learned_potential_in_cm⁻¹": 0, "top_of_the_phonon_spectrum_by_a_learned_potential_in_cm⁻¹": 636, "mean_phonon_frequency_by_a_learned_potential_in_cm⁻¹": 279, "ratio_of_the_lowest_phonon_gap's_upper_edge_to_its_lower_(1_if_there_is_no_gap)_by_a_learned_potential": 1.03, "zero-point_energy_by_a_learned_potential_in_meV_per_atom": 51.8, "vibrational_entropy_at_298_K_by_a_learned_potential_in_J/(K·mol_of_atoms)": 26.2, "harmonic_heat_capacity_at_298_K_by_a_learned_potential_in_J/(K·mol_of_atoms)": 20.8}, "structure": {"cell": {"a": 5.722, "b": 5.878, "c": 10.138, "alpha": 74.19, "beta": 88.72, "gamma": 61.06}, "sites": [["Ba", "2i", 0.1278, 0.7388, 0.3772], ["Ba", "2i", 0.2929, 0.4345, 0.8517], ["Cu", "2i", 0.3962, 0.1837, 0.2152], ["Te", "1a", 0, 0, 0], ["Te", "1f", 0.5, 0, 0.5], ["O", "2i", 0.1547, 0.6386, 0.1251], ["O", "2i", 0.1622, 0.0957, 0.1268], ["O", "2i", 0.1665, 0.1998, 0.3757], ["O", "2i", 0.328, 0.8826, 0.9105], ["O", "2i", 0.3709, 0.2756, 0.5931], ["O", "2i", 0.3798, 0.7963, 0.6418]], "relaxed_in": "r²SCAN", "starting_structure": "a calculated one from the Open Quantum Materials Database"}, "notes_on_the_results": {"notes": ["Harmonic phonons in the learned potential PET-OMat, which learned PBE, from moving each atom in a supercell at least 11 Å across. The potential itself relaxed the crystal, to 14.92 Å³ per atom, and every value here is for that structure, which DFT didn't relax. The potential has no electric fields, so a polar insulator's LO–TO splitting is missing, and the top of its spectrum may be too low. PET-OMat takes no spins as input, and learned mostly from parallel ones.", "Stability: no mode is imaginary at the wavevectors that were calculated, and the interpolation finds none between them, though it can miss a weak instability to a uniform strain.", "At Γ the optical modes are at 52, 53, 66, 73, 73, 85, 94, 95, 102, 103, 107, 113, 118, 122, 123, 128, 132, 135, 135, 146, 174, 176, 186, 199, 202, 222, 224, 238, 247, 255, 268, 294, 309, 318, 325, 330, 333, 352, 362, 364, 371, 372, 381, 405, 448, 515, 534, 538, 542, 547, 556, 560, 575, 589, 620, 634 and 635 cm⁻¹. The whole spectrum's top is 636 cm⁻¹.", "On the zone's boundary, where a wave doubles the cell, the lowest mode at each point is 30 cm⁻¹ at q = (0, 0, 1/2), 41 cm⁻¹ at q = (1/2, 1/2, 1/2), 45 cm⁻¹ at q = (1/2, 1/2, 0), 49 cm⁻¹ at q = (0, 1/2, 1/2), 49 cm⁻¹ at q = (1/2, 0, 0), 50 cm⁻¹ at q = (0, 1/2, 0) and 52 cm⁻¹ at q = (1/2, 0, 1/2). The softest has 47% of its kinetic energy on Ba, 22% on Te, 19% on O and 12% on Cu. O moves furthest. Here q is in the reciprocal axes of the conventional cell.", "Branches, with each element's share of their kinetic energy: 35 from 0 to 298 cm⁻¹ (39% O, 34% Ba, 16% Cu, 11% Te); 13 from 308 to 448 cm⁻¹ (86% O, 11% Te); 12 from 515 to 636 cm⁻¹ (94% O). The widest gap between them spans 67 cm⁻¹. The lowest gap runs from 298 to 308 cm⁻¹, and the frequency of its upper edge is 1.03 times that of its lower edge.", "The mean frequency is 279 cm⁻¹. By element it is 92 for Ba, 179 for Cu, 233 for Te and 365 for O. At 298 K the root-mean-square displacement along one axis, averaged over all directions, is 0.100 Å for Ba, 0.091 Å for Cu, 0.070 Å for Te and 0.109 Å for O.", "The zero-point energy is 51.8 meV per atom, and the vibrational free energy, with it, is 11 meV per atom at 298 K, −98 at 600 K and −299 at 1000 K. At 298 K the entropy is 26.2 and the heat capacity at constant volume 20.8 J/(K·mol of atoms), which is 83% of 3R. These leave out anharmonicity, thermal expansion and any part of the electrons or spins.", "Along (ζ, 0, 0), ζ = 0: 0 (×3), 52, 53, 66, 73, 73, 85, 94, 95, 102, 103, 107, 113, 118, 122, 123, 128, 132, 135, 135, 146, 174, 176, 186, 199, 202, 222, 224, 238, 247, 255, 268, 294, 309, 318, 325, 330, 333, 352, 362, 364, 371, 372, 381, 405, 448, 515, 534, 538, 542, 547, 556, 560, 575, 589, 620, 634, 635; ζ = 1/4*: 29, 42, 56, 60, 70, 72, 78, 83, 85, 90, 95, 99, 101, 106, 113, 120, 124, 129, 132, 139, 143, 146, 156, 168, 178, 194, 205, 212, 224, 233, 243, 246, 262, 277, 298, 313, 320, 327, 332, 340, 358, 367, 370, 376, 382, 388, 400, 437, 522, 536, 541, 549, 557, 560, 567, 583, 592, 621, 626, 634; ζ = 1/2: 49, 55, 58, 65, 70, 73, 78, 84, 86, 88, 97, 108, 108, 114, 122, 127, 133, 137, 137, 139, 150, 152, 154, 168, 183, 187, 214, 221, 223, 243, 248, 248, 268, 290, 294, 318, 320, 323, 336, 347, 356, 374, 379, 384, 384, 393, 415, 418, 528, 535, 541, 556, 561, 573, 578, 598, 603, 610, 620, 629.", "Along (0, ζ, 0), ζ = 0: as above; ζ = 1/4*: 32, 38, 50, 60, 63, 66, 75, 79, 84, 88, 97, 102, 103, 105, 113, 119, 122, 129, 133, 141, 147, 149, 153, 173, 180, 189, 199, 213, 222, 233, 241, 250, 259, 270, 294, 314, 324, 326, 332, 346, 352, 361, 366, 369, 378, 394, 405, 436, 517, 532, 541, 546, 555, 560, 574, 584, 588, 622, 629, 636; ζ = 1/2: 50, 55, 63, 67, 69, 72, 76, 77, 85, 88, 96, 98, 103, 107, 109, 120, 129, 132, 138, 147, 152, 157, 163, 176, 187, 190, 203, 219, 224, 235, 247, 252, 260, 272, 293, 318, 330, 333, 334, 346, 359, 361, 363, 365, 380, 408, 413, 422, 519, 530, 543, 553, 562, 569, 583, 587, 596, 621, 630, 632.", "Along (0, 0, ζ), ζ = 0: as above; ζ = 1/4*: 16, 19, 38, 45, 51, 63, 75, 76, 88, 94, 98, 102, 105, 107, 113, 117, 120, 124, 128, 132, 136, 138, 145, 160, 180, 189, 197, 201, 223, 225, 242, 249, 258, 272, 292, 310, 319, 324, 330, 344, 353, 362, 364, 370, 373, 382, 401, 448, 517, 533, 536, 543, 546, 556, 560, 575, 594, 619, 633, 634; ζ = 1/2: 30, 30, 35, 39, 59, 67, 76, 80, 86, 95, 99, 103, 106, 108, 111, 115, 120, 126, 129, 132, 136, 139, 141, 156, 177, 191, 197, 199, 225, 226, 243, 255, 259, 275, 288, 311, 319, 324, 330, 352, 361, 361, 365, 370, 375, 384, 394, 447, 518, 531, 536, 543, 545, 557, 560, 576, 601, 616, 631, 634."]}, "run_times": {"this_calculation": ["The learned potential PET-OMat, relaxation, and finite-displacement phonons in a supercell (160 atoms, 120 displacements): 35 s on 16 vCPUs (AMD EPYC).", "phonopy, phonon spectrum and thermal properties from given force constants (20 atoms): 3 s on 4 vCPUs (Intel Xeon).", "phonopy, phonon dispersion from given force constants (20 atoms): 2 s on 4 vCPUs (Intel Xeon).", "Together these used 9.7 vCPU-minutes."]}}